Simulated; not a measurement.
{"formula": "Mg3PN", "space_group": "P4/mbm", "property": "band gap", "method": {"name": "HSE06, without phonons or spin–orbit coupling, but for the values that name the coupling", "program": "dft", "known_error": "In our tests on 150 semiconductors to which it gave 1 to 4 eV, HSE06 missed the measured gap by 0.3 eV on average, and was up to about 1 eV too narrow in ionic ones."}, "values": {"band_gap_eV": 2.28, "gap_type": "direct", "valence_top_at": "Γ", "conduction_bottom_at": "Γ", "least_direct_gap_eV": 2.28, "band_gap_with_spin_orbit_eV": 2.27}, "structure": {"cell": {"a": 5.858, "c": 4.184}, "sites": [["Mg", "2a", 0, 0, 0], ["Mg", "4h", 0.2059, 0.7059, 0.5], ["P", "2d", 0, 0.5, 0], ["N", "2b", 0, 0, 0.5]], "relaxed_in": "r²SCAN", "starting_structure": "a calculated one from the Open Quantum Materials Database"}, "ground_state": {"method": "r²SCAN", "program": "dft", "energy_above_hull_meV_per_atom": 0, "band_gap_eV": 1.97, "magnetic_order": "none"}, "notes_on_the_results": {"notes": ["The gap with spin–orbit coupling is HSE06's, less the 0.01 eV that the coupling takes from the gap in r²SCAN on this structure."]}, "run_times": {"this_property": ["HSE06 single point (10 atoms, 64 k-points): 9 s on 16 vCPUs (AMD EPYC).", "r²SCAN+SOC single point with band energies (10 atoms, 72 k-points, with a search for the band edges over many further k-points): 6 s on 16 vCPUs (AMD EPYC).", "Together these used 4.0 vCPU-minutes.", "Of these, the runs added for a study of the band edges with spin–orbit coupling (methods run: r²SCAN+SOC) used 96 vCPU-seconds.", "A calculation may also rest on runs that weren't added for it."]}}